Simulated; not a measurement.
{"formula": "Ag2MnAlS4", "space_group": "I-4", "property": "magnetic ground state among collinear orders", "method": {"name": "r²SCAN", "program": "dft", "known_error": "On metals of V to Ni other than oxides and halides in our tests, it told rightly whether a magnet has a net moment or is an antiferromagnet in 82 of 96, made strong magnets' net moments 14% too large on average, and gave moments to 13 of 22 that have no magnetic order. Its competing phases and elements may have used any of our builds. Put on one zero, their energies agreed within 0.13 meV per atom in nine of ten, but about one magnetic run in fifty ended in another state."}, "notes": ["The moments are spins alone, and a site's is that within a sphere whose radius is about 0.4 of its atom's shortest bond.", "A label such as Ag1 counts that element's sites, in the structure's order.", "The polarisation is averaged over about 0.1 eV.", "Without a U, r²SCAN can turn an insulating sulfide or selenide with moments into a metal, as r²SCAN did GaV₄S₈ in our tests, though most such metals had no gap in HSE06 either.", "r²SCAN can give a metal moments that are too large, or that the real one lacks, and can choose the wrong order."], "caution": "Some of these results are doubtful; see the notes after them.", "structure": {"cell": {"a": 5.644, "c": 10.812}, "sites": [["Ag", "2a", 0, 0, 0], ["Ag", "2c", 0, 0.5, 0.25], ["Mn", "2b", 0, 0, 0.5], ["Al", "2d", 0, 0.5, 0.75], ["S", "8g", 0.2157, 0.2568, 0.6285]], "relaxed_in": "r²SCAN", "starting_structure": "a calculated one from the Alexandria database"}, "values": {"magnetic_order": "ferromagnetic", "kind_of_order_is_decided_in_this_method": true, "net_moment_μB_per_formula_unit": 4.0, "magnetisation_T": 0.27, "site_moments_μB": {"Ag1": -0.06, "Ag2": -0.07, "Mn": 3.9, "S": -0.05}, "spin_polarisation_at_fermi_level_percent": 100, "whole_band_gap_of_the_insulating_spin_eV": 2.54, "list_of_orders": [{"order": "parallel spins", "energy_meV_per_magnetic_atom": 0}, {"order": "spins opposed in 1/4 of the Mn–Mn pairs at 5.64 Å and 1/4 at 6.72 Å", "energy_meV_per_magnetic_atom": 57}, {"order": "spins opposed in all of the Mn–Mn pairs at 5.64 Å and half at 6.72 Å", "energy_meV_per_magnetic_atom": 97}, {"order": "spins opposed in half of the Mn–Mn pairs at 5.64 Å and half at 6.72 Å", "energy_meV_per_magnetic_atom": 105}]}, "ground_state": {"method": "r²SCAN", "program": "dft", "energy_above_hull_meV_per_atom": 47}, "notes_on_the_results": {"notes": ["By their coarse meshes of k-points, the list's energies can be several meV off.", "This is the lowest state found from seven collinear starts. The list's distances and energies, per Mn, are from rougher runs with fewer k-points, on the structure relaxed from parallel spins. With the two compared states relaxed and with the full k-points, the best other state of short period (spins opposed in all of the pairs at 5.64 Å and half at 6.72 Å) lies 93 meV per Mn higher. An order that turns over less often, as with two layers up and two down, or unevenly, as with one spin in four, lies closer to parallel spins, at +57 meV per Mn in the rougher runs, but isn't counted as the best other state. The list leaves out further states, from +127 up.", "The Mn ions lie on a symmetry axis and, by a rough count from the net moment, may have their d level partly filled. Uniform strains that split it led to no clearly lower state, but no run started from a Jahn–Teller distortion that alternates from ion to ion. So r²SCAN could have missed a gap that needs such a distortion, or an order of the orbitals or charges.", "It is a half-metal, with its gap in the minority spin."]}}